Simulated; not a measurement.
{"formula": "TlCuTcBr6", "space_group": "P312", "property": "effective masses", "method": {"name": "r²SCAN+rVV10 without spin–orbit coupling or phonons, as the bare bands' conductivity masses, averaged over each edge's carriers at 300 K", "program": "The DFT code and BoltzTraP2 26.3.1"}, "notes": ["A carrier's mass is the harmonic mean over directions.", "The distance to the next band is the least at one k-point, among the states within 0.1 eV of the edge.", "The masses are averaged over magnetic domains.", "Spin–orbit coupling on its heavy atoms can change the masses markedly.", "The moments are held in their order, which a real crystal may have lost at 300 K. Another order, even of nearly the same energy, can halve or double a heavy mass.", "The remaining notes are on the crystal's structure and ground state.", "r²SCAN binds monovalent Cu in halides too weakly against divalent Cu and the metal, by 0.3 to 0.5 eV for each Cu atom in our tests against measurement. So it makes the real CuCl, CuBr and CuI unstable, and halides with less Cu too stable.", "Without a U, the gap in r²SCAN+rVV10 of a compound with moments on an open d shell can be several times too narrow.", "r²SCAN+rVV10 can choose the wrong magnetic order, or give one to a crystal that really has none."], "caution": "Some of these results are doubtful; see the notes after them.", "structure": {"cell": {"a": 6.682, "c": 7.049}, "sites": [["Tl", "1a", 0, 0, 0], ["Cu", "1d", "1/3", "2/3", 0.5], ["Tc", "1f", "2/3", "1/3", 0.5], ["Br", "6l", 0.3728, 0.0113, 0.7054]], "relaxed_in": "r²SCAN+rVV10", "starting_structure": "a calculated one from the Alexandria database"}, "values": {"electron_mass_mₑ": 4.1, "electron_masses_by_direction_mₑ": {"in the ab plane": 2.9, "along c": 18}, "electron_density_of_states_mass_mₑ": 4.6, "effective_density_of_conduction_states_at_300_K_per_cm3": 2.4e+20, "distance_to_the_next_conduction_band_of_its_spin_eV": 0.04, "hole_mass_mₑ": 2.6, "hole_masses_by_direction_mₑ": {"in the ab plane": 3.0, "along c": 2.1}, "hole_density_of_states_mass_mₑ": 3.1, "effective_density_of_valence_states_at_300_K_per_cm3": 1.4e+20, "distance_to_the_next_valence_band_of_its_spin_eV": 0.01}, "ground_state": {"method": "r²SCAN+rVV10", "program": "dft", "energy_above_hull_meV_per_atom": 69, "magnetic_order": "antiferromagnetic"}, "notes_on_the_results": {"notes": ["The gap of these bands, 0.28 eV, is well under HSE06's, 1.17, so their edges may be other states than the real ones, or have other shapes.", "The magnetic cell is twice as large as the crystal's primitive cell. That folds the bands, so the next band can be the same one, brought from another wavevector.", "The remaining notes are on the crystal's structure and ground state.", "A non-collinear magnetic order, of which none was calculated, is likely to be lower."], "on_the_method": {"known_error": "We have no test on magnets or on bands as narrow as its electrons', whose masses depend strongly on the functional, and whose real carriers often hop as small polarons."}}, "run_times": {"this_property": ["r²SCAN+rVV10 single point with band energies, 6 runs (18 atoms, 96 k-points, spin-polarised): from 63 s (bands at 1 k-point) to 5.3 min (bands at 320 k-points) on 16 vCPUs (Intel Xeon), summing to 20 min.", "BoltzTraP2, band interpolation and Boltzmann transport (18 atoms, 14 bands, 427 irreducible k-points): 4 s on 4 vCPUs (AMD EPYC).", "Together these used 5.3 vCPU-hours."]}}